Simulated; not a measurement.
{"formula": "K6Br3Cl2F", "space_group": "C2/m", "property": "relaxed structure and formation energy", "method": {"name": "r²SCAN+rVV10", "program": "dft"}, "notes": ["A learned potential took the relaxation's first steps, and DFT finished it. No distortion of lower symmetry was looked for, except any that an order of spins or orbitals brings, so the crystal may be unstable against one.", "The hull is built from a list of measured and predicted phases of these elements, in the same method. Most of those were relaxed by a learned potential and then loosely by DFT, which in a few left the potential's cell as it was.", "A label such as K1 counts that element's sites, in the structure's order.", "The formation energy is relative to bcc K, solid Br₂, Cl₂ molecules and F₂ molecules.", "Our list of phases has no other structure of this formula, so none was compared.", "The gap of a halide in r²SCAN+rVV10 is typically 25 to 35% too narrow, by our tests."], "values": {"formation_energy_eV_per_atom": -2.208, "energy_above_hull_meV_per_atom": 38, "cohesive_energy_eV_per_atom": 3.33, "band_gap_eV": 4.99, "gap_is_direct": true, "least_direct_gap_eV": 4.99, "density_g_per_cm3": 2.58, "volume_Å3_per_atom": 30.28, "magnetic_order": "none", "dimensions_of_bonding": 3, "is_polar": false, "nearest_neighbours_Å": {"K–F": 2.84, "K–Cl": 3.1, "K–Br": 3.17}, "neighbours": {"K1": "1 F at 2.87 Å, 2 Cl at 3.10 Å and 3 Br (2 at 3.21 and 1 at 3.38 Å) [KFCl₂Br₃ octahedron, angles 85 to 95°]", "K2": "1 F at 2.84 Å, 2 Cl at 3.10 Å and 3 Br (1 at 3.17, 1 at 3.18 and 1 at 3.32 Å) [KFCl₂Br₃ octahedron, angles 83 to 96°]", "Br1": "6 K (4 at 3.17 and 2 at 3.38 Å)", "Br2": "6 K (2 at 3.18, 2 at 3.21 and 2 at 3.32 Å)", "Cl": "6 K at 3.10 Å", "F": "6 K (4 at 2.84 and 2 at 2.87 Å)"}, "shortest_distances_of_other_pairs_Å": {"K–K": 3.97}, "lowest_mixture_of_other_formulas": [{"formula": "KBr", "space_group": "Fm-3m", "share_of_atoms": 0.5, "formation_energy_eV_per_atom": -1.979, "structure_is_from": "the Materials Project"}, {"formula": "KCl", "space_group": "Fm-3m", "share_of_atoms": 0.333, "formation_energy_eV_per_atom": -2.288, "structure_is_from": "the Materials Project"}, {"formula": "KF", "space_group": "Fm-3m", "share_of_atoms": 0.167, "formation_energy_eV_per_atom": -2.967, "structure_is_from": "the Materials Project"}], "energy_above_that_mixture_meV_per_atom": 38}, "structure": {"cell": {"a": 7.638, "b": 13.206, "c": 7.645, "beta": 109.53}, "sites": [["K", "4i", 0.2673, 0, 0.7265], ["K", "8j", 0.2278, 0.3458, 0.7219], ["Br", "2a", 0, 0, 0], ["Br", "4g", 0, 0.3263, 0], ["Cl", "4h", 0, 0.1656, 0.5], ["F", "2d", 0, 0.5, 0.5]], "relaxed_in": "r²SCAN+rVV10", "before_relaxation": {"source": "a calculated one from the Alexandria database", "space_group": "C2/m", "cell": {"a": 7.811, "b": 13.524, "c": 7.864, "beta": 109.4}, "sites": [["K", "4i", 0.2651, 0, 0.7263], ["K", "8j", 0.231, 0.3443, 0.7259], ["Br", "2a", 0, 0, 0], ["Br", "4g", 0, 0.3293, 0], ["Cl", "4h", 0, 0.1662, 0.5], ["F", "2d", 0, 0.5, 0.5]]}}, "notes_on_the_results": {"notes": ["No moments survive from a start with parallel spins.", "The band gap is direct, at Γ."], "on_the_method": {"known_error": "On compounds with a large volume per atom in our tests, it missed measured formation enthalpies by 0.06 eV per atom and volumes by 1.7% on average. Its competing phases and elements may have used any of our builds. Put on one zero, their energies agreed within 0.13 meV per atom in nine of ten, but about one magnetic run in fifty ended in another state."}}, "run_times": {"relaxation_and_ground_state": ["The learned potential PET-MAD, first guess at the structure, which DFT may not use (12 atoms): 19 s on 4 vCPUs (AMD EPYC).", "r²SCAN+rVV10 single point (12 atoms, 3×3×3 k-mesh, spin-polarised): 16 s on 4 vCPUs (Intel Xeon).", "r²SCAN+rVV10 single point (12 atoms, 96 k-points): 6 s on 16 vCPUs (AMD EPYC).", "r²SCAN+rVV10 relaxation (12 atoms, 3×3×3 k-mesh, 5 steps): 7 s on 16 vCPUs (Intel Xeon).", "r²SCAN+rVV10 single point with band energies (12 atoms, 3×3×3 k-mesh, bands at 72 k-points): 11 s on 16 vCPUs (Intel Xeon).", "r²SCAN+rVV10 single point with band energies (12 atoms, 3×3×3 k-mesh, bands at 5 k-points): 10 s on 4 vCPUs (Intel Xeon).", "Together these used 9.4 vCPU-minutes."]}}